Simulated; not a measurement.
{"formula": "MoAuAl2", "space_group": "P4/mmm", "property": "a calculation that gave no result", "of": {"calculation": "magnetocrystalline anisotropy", "settings": {"functional": "r2SCAN", "self-consistent": false}}, "method": {"name": "magnetocrystalline anisotropy, for the crystal as relaxed in r²SCAN", "program": "dft"}, "notes": ["The remaining notes are on the crystal's structure and ground state.", "r²SCAN can give a metal moments that are too large, or that the real one lacks, and can choose the wrong order."], "structure": {"cell": {"a": 4.17, "c": 3.503}, "sites": [["Mo", "1a", 0, 0, 0], ["Au", "1c", 0.5, 0.5, 0], ["Al", "2e", 0, 0.5, 0.5]], "relaxed_in": "r²SCAN", "starting_structure": "a calculated one from the Alexandria database"}, "ground_state": {"method": "r²SCAN", "program": "dft", "energy_above_hull_meV_per_atom": 58, "magnetic_order": "antiferromagnetic"}, "notes_on_the_results": {"notes": ["The anisotropy is not settled, since the spins' response to spin–orbit coupling could not be solved."]}, "run_times": {"this_calculation": ["r²SCAN single point with force-theorem magnetic anisotropy, stopped by an error (8 atoms, 432 k-points, spin-polarised): 17 s on 16 vCPUs (AMD EPYC)."]}}